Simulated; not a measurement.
{"material": "amorphous In₈₅Sn₁₅ oxide", "nominal_atomic_percent": {"In": 33.01, "O": 61.17, "Sn": 5.83}, "how_its_cells_were_made": "The learned potential PET-MAD-S 1.6 cooled 6 melts of about 103 atoms (starting temperature 3000 to 3500 K) at 72 to 210 K/ps, with its pressure corrected to DFT's, to 45% of their starting temperature, and then to 300 K in a few ps. VASP, in r²SCAN+rVV10 without spin, then relaxed each glass's atoms and volume at 0 K. Springs kept the hot anions from pairing. So fast a quench leaves more disorder than a real glass has, and the composition may really crystallise or unmix.", "cell": "Number 1 of 6. One cell's values scatter about the glass's.", "atoms_in_the_cell": {"In": 34, "O": 63, "Sn": 6}, "structure": {"method": "A learned potential's quench, last relaxed in r²SCAN+rVV10 by our DFT code.", "cubic_cell_side_angstrom": 11.053, "positions_angstrom": {"In": [[3.08, 8.92, 2.54], [9.35, 3.74, 3.81], [4.34, 10.11, 10.4], [0.12, 9.66, 4.52], [10.17, 0.92, 9.44], [10.55, 1.7, 6.37], [2.72, 1.28, 5.97], [7.51, 9.28, 10.2], [0.41, 9.16, 10.87], [5.73, 10.66, 7.0], [3.76, 5.62, 2.77], [2.92, 8.64, 5.72], [0.33, 3.56, 0.89], [6.67, 5.3, 4.33], [4.06, 3.43, 0.3], [5.77, 8.3, 4.42], [7.31, 2.69, 6.49], [9.5, 0.72, 1.59], [4.04, 4.86, 6.19], [7.72, 3.36, 0.98], [8.52, 8.55, 2.36], [7.0, 1.48, 9.59], [1.92, 2.95, 8.88], [6.2, 10.87, 1.69], [2.49, 2.82, 3.15], [2.55, 6.21, 10.92], [1.84, 10.34, 8.07], [9.36, 6.69, 5.3], [0.34, 6.82, 2.6], [6.44, 4.96, 9.25], [9.47, 6.52, 10.78], [8.17, 10.95, 4.78], [0.79, 6.98, 8.03], [5.57, 2.15, 3.81]], "O": [[10.87, 3.8, 7.04], [9.96, 10.69, 6.13], [4.52, 3.42, 2.44], [2.7, 4.54, 4.35], [10.9, 5.25, 4.26], [2.24, 4.27, 1.44], [10.6, 5.43, 1.24], [7.52, 7.21, 4.3], [2.58, 8.3, 7.79], [10.36, 7.89, 6.69], [7.02, 1.61, 2.37], [8.36, 10.78, 8.96], [9.15, 2.09, 8.03], [0.96, 2.42, 4.95], [1.61, 8.17, 4.13], [9.71, 2.78, 2.0], [2.79, 1.89, 10.62], [4.78, 6.17, 4.64], [7.58, 4.37, 2.76], [10.35, 5.8, 8.9], [11.02, 0.25, 0.14], [8.43, 4.66, 10.4], [3.64, 1.44, 4.17], [3.7, 0.11, 7.39], [3.93, 7.78, 10.3], [8.45, 4.84, 5.38], [10.22, 8.05, 1.06], [6.15, 1.58, 7.8], [10.02, 7.97, 3.77], [3.85, 10.7, 1.47], [5.64, 9.5, 8.83], [7.71, 4.26, 7.83], [6.99, 9.74, 3.36], [2.3, 6.96, 1.84], [2.28, 10.27, 10.16], [0.96, 1.27, 7.96], [1.35, 9.8, 1.73], [5.74, 3.65, 5.36], [9.75, 10.71, 3.37], [4.58, 5.52, 0.72], [8.88, 8.1, 9.26], [1.02, 7.33, 10.08], [1.94, 5.95, 6.59], [4.87, 7.56, 2.43], [6.38, 0.84, 5.29], [5.68, 0.59, 10.83], [11.05, 3.07, 9.9], [4.97, 8.41, 6.49], [7.68, 7.11, 1.02], [10.95, 9.86, 8.78], [8.61, 1.79, 10.86], [4.1, 9.51, 4.25], [4.93, 5.72, 7.85], [1.63, 10.42, 5.83], [1.16, 1.79, 1.98], [8.25, 10.2, 0.96], [8.86, 2.09, 5.1], [6.32, 6.97, 9.69], [6.04, 3.36, 10.54], [7.59, 9.56, 6.42], [5.9, 9.14, 0.47], [2.93, 4.53, 9.74], [2.75, 3.28, 6.88]], "Sn": [[9.56, 4.02, 8.68], [1.13, 4.39, 5.66], [9.24, 9.38, 7.65], [5.69, 7.17, 0.61], [4.74, 7.67, 8.39], [2.02, 0.44, 0.8]]}}, "density": {"method": "The volume that VASP's r²SCAN+rVV10 gave after the learned potential's quench.", "known_error": "It was 4% from the measured density (root mean square) in 45 oxide glasses and dense films.", "g_per_cm3": 6.92}, "thermal_conductivity": {"method": "Calculated by the harmonic theory of Allen and Feldman, in r²SCAN+rVV10 without spin, by our plane-wave PAW DFT code. That relaxed the cell's atoms again at its volume, to 0.003 eV/Å, and found its force constants by perturbation theory, at 500 eV and Γ. They were interpolated to 4×4×4 wavevectors, with the long-ranged forces of the Born charges. A mode's diffusivity sums its couplings to the others by the heat flux, and we gave that sum's delta function a Gaussian's standard deviation of 1 meV, which is four spacings of the lower half of the modes. The modes have Bose–Einstein statistics, and the structure is frozen at every temperature. Anharmonicity, the long free paths of sound waves, any electrons' heat and a film's interfaces are left out.", "known_error": "It usually reads low, and it failed its check on films. For about 55 bulk oxide glasses at room temperature, it gave a median 0.8 of the measured value, and 0.65 to 1.1 for eight in ten. About a quarter of those were measured as diffusivities, which we multiplied by our own heat capacities. For 19 oxide and nitride films the median was 0.8 too, but that range was 0.5 to 1.6, and it predicted the changes between one laboratory's films no better than assuming none. In–Zn and In–Ga–Zn oxides read 0.45 to 0.75, and no oxide of Hf or Zr could be checked. Other temperatures are nearly unchecked, and the cold values can be much lower still, as Si₃N₄'s was at 100 K.", "cautions": ["Some of these results are doubtful; see the notes after them."], "at_300_k_w_per_m_k": 0.823, "along_x_y_and_z_at_300_k_w_per_m_k": [0.83, 0.809, 0.83], "by_temperature_w_per_m_k": {"100 K": 0.446, "150 K": 0.595, "200 K": 0.701, "250 K": 0.773, "300 K": 0.823, "400 K": 0.882, "500 K": 0.914, "600 K": 0.933}, "notes_on_the_results": {"cautions": ["In this cell, the Bragg reflections are near or over our limit for a glass, so there may be some crystalline order."]}}, "dielectric_response": {"method": "Perturbation theory in r²SCAN+rVV10 by our DFT code, on a shifted 2×2×2 mesh, with the ions' part from the harmonic modes at Γ. One soft mode can dominate that part in a cell.", "known_error": "These weren't themselves checked against measurements. In 356 oxide cells both constants were a median 2% above those of a method in VASP, whose static constant erred by about 25% against measured oxides. That one was 1.6 to 1.8 times too high for five of nine films with much La or Zr, and only 0.4 to 0.6 of the four highest measured constants, those of Nb₂O₅, SrTa₂O₆, LaLuO₃ and a bismuth borate.", "electronic_dielectric_constant": 4.51, "static_dielectric_constant": 15.4, "mean_born_charges_e": {"In": 3.29, "O": -2.16, "Sn": 3.99}}, "notes_on_the_results": {"remarks": ["2 of the 6 melts showed Bragg peaks at first, and ended amorphous only when cooled again, faster."]}, "run_times": ["r²SCAN+rVV10 relaxation, perturbation theory with a field and Allen–Feldman sums in our DFT code (103 atoms): 751 s on 16 vCPUs (AMD EPYC)."]}